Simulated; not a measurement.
{"step": "Al(CH3)2* + MoOCl4* → Al(CH3)2Cl* + MoOCl3*", "face": "Mo(321)", "about": "Part of a network of reactions for the thermal atomic layer deposition of Mo on itself. The slab was cut from the crystal at rev-vdW-DF2's lattice (a = 3.149 Å), and is 8.2 Å thick, with its lowest 45% of atoms held. It has narrow (110) terraces, between close-packed steps. In rev-vdW-DF2's tests of this slab with Cl, CO and an adatom, a finer k-mesh than the energies' moved an energy of adsorption by up to 0.02 eV (0.9%), a wider cell (where the site was the same) by 0.010 eV (0.5%), and more held layers by 0.007 eV (0.4%), where the percentages are of those energies' mean size.", "method": "Plane-wave PAW DFT in our DFT code. rev-vdW-DF2 made the structures and vibrations, from starts that learned potentials proposed, and r²SCAN+rVV10, optB88-vdW and RPBE are single points on those structures. optB88-vdW is close kin to rev-vdW-DF2, so their agreement shows little, and RPBE has no dispersion, so it binds large fragments too weakly. A star marks what is adsorbed. Each fragment is alone in its cell on a clean face, where a film that grows is crowded and rough. Energies are electronic, with no zero-point energy unless they say so. The slab is Mo66, with its lowest 30 atoms held, in a cell of 1.11 nm² by 25 Å, with a dipole correction. Its k-mesh is 2×2 shifted for structures and 3×3 for energies, which are extrapolated from a Gaussian smearing of 0.2 eV. Each energy had a search for lower electronic states. rev-vdW-DF2's also tested for a magnet, and the other methods have spin only where it found one. Reactants and products are each at their lowest found, and apart, from runs that aren't among those timed here. For a metal complex that any cycle doses, a whole silane, H2, O2, O3 and N2O, that is only among the forms in which it lands from the gas.", "search": "The learned potential PET-MAD began 36 scans and 80 guesses with the bonds half made, and refined the lowest. Another learned potential climbed from 32 copies of the lowest tops.", "known_errors": ["Against 9 binding energies of H, O and small molecules on Ru, Rh and Ir, derived from measurements, the mean absolute error was 0.33 eV (29% of the mean size) in rev-vdW-DF2, 0.49 (43%) in r²SCAN+rVV10, 0.33 (29%) in optB88-vdW and 0.29 (25%) in RPBE. In rev-vdW-DF2, all of them were too strong. RPBE's error is mostly that of NH₃ and two alkanes, which it binds too weakly or not at all. In rev-vdW-DF2, 7 differences between them of over 0.2 eV (0.61 on average) were 25% off, and 100% had the right sign. So rev-vdW-DF2 missed our pass mark (0.2 eV and 25%, with differences under 50% off and 85% right in sign). Trends between faces are barely tested. No measured case had a halogen, a precursor or a large ligand, or was on Mo or a compound.", "In all 26 whole reactions that were checked against tabulated enthalpies (of metal halides, carbonyls and RuO₄), all four methods put the way from the gaseous precursor to the film too far uphill, by a mean 1.6 to 1.9 eV a molecule (47% to 57% of the mean size). Their spread doesn't show this error, and how it's shared among the steps is unknown.", "A random 162 steps were searched again on PET-MAD alone, about three times as hard and from another seed. In rev-vdW-DF2 its top was over 0.1 eV lower (about 14% of a typical barrier) in 24, and that much higher in 11. Only 10 of the lower ones were converged saddles that lead to the products, and those were at most 0.5 eV lower.", "As a test of the program alone, VASP made r²SCAN+rVV10 single points on the same structures for 1099 steps of smaller fragments without spin. Its barriers differed from our DFT code's by a mean 0.004 eV (0.6% of their mean size), and by at most 0.03."], "outcome": "Its barrier is unknown, which doesn't show that the step is slow. DFT converged no saddle on the lowest proposed path, and gave no sound estimate of its top.", "reaction_energy_eV": {"rev-vdW-DF2": -0.97, "r²SCAN+rVV10": -1.09, "optB88-vdW": -0.97, "RPBE": -0.79, "range": "0.30 eV, 31% of their mean size (0.12 eV without RPBE)", "signs": "agree"}, "run_times": ["a search for a fragment's poses with the learned potential PET-MAD (75 atoms): 418 s on 16 vCPUs (AMD EPYC).", "a search for a step's saddles with the learned potential PET-MAD (81 atoms): 2,221 s on 16 vCPUs (AMD EPYC).", "rev-vdW-DF2 search for a saddle and its ends in our DFT code, with the learned potential PET-MAD choosing the steps (81 atoms): 5,006 s on 16 vCPUs (Intel Xeon).", "rev-vdW-DF2 relaxation of a slab in our DFT code (66 atoms): 29 s on 16 vCPUs (AMD EPYC).", "rev-vdW-DF2 single point on a slab in our DFT code, with a search for lower electronic states, 2 runs (66 atoms): 36 to 596 s each on 16 vCPUs (AMD EPYC).", "r²SCAN+rVV10 single point on a slab in our DFT code, with a search for lower electronic states (66 atoms): 148 s on 16 vCPUs (AMD EPYC).", "optB88-vdW single point on a slab in our DFT code, with a search for lower electronic states (66 atoms): 84 s on 16 vCPUs (AMD EPYC).", "RPBE single point on a slab in our DFT code, with a search for lower electronic states (66 atoms): 65 s on 16 vCPUs (AMD EPYC).", "searches for saddles and their ends with a learned potential, and not DFT (81 atoms): 86 s on one shared H100.", "rev-vdW-DF2 relaxation of a held top in our DFT code, with the learned potential PET-MAD choosing the steps (81 atoms): 187 s on 16 vCPUs (AMD EPYC)."]}